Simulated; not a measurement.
{"material": "amorphous SiO₂/largely crystalline HfO₂ with an oxide layer of 75% Sr and 25% Sc", "family": "dipole layers between amorphous silica and largely crystalline hafnia", "design": {"dopant": "Sc", "codopant": "Sr", "share": 75}, "added_cations_1e14_per_cm2": {"Sc": 1.81, "Sr": 5.44}, "method": "Learned potentials made this structure. NEP89 quenched the two films, and PET-MAD relaxed them, and then, with every mass set to 25 u, melted the middle of the stack at 5000 K, held it at 3200 K for 4.5 ps, cooled it to 1400 K in 9 ps and then to 100 K, and relaxed it. r²SCAN at 500 eV (PAW, Γ point, dipole correction) then relaxed it for up to 12 steps, towards 0.12 eV/Å. Atoms tagged 0 stayed where the potentials put them, and those tagged 2 moved as one body. The undoped stacks' and crystalline oxides' values were calculated beforehand in the DFT code, with the same PAW files. A threshold shift is the vacuum step of a blank, which is the same stack with a layer of HfO₂, less this stack's.", "check_against_measurements": "This method missed its check: for six elements, differences between mean shifts were 0.32 V off, where 0.25 was allowed and predicting no change gives 0.44. That supports a large change's direction, and not its size. The other quantities are unchecked. Measured with Sc alone, in other stacks: −0.05 V for a whole film of its oxide, with fixed charge taken out (Adachi et al., ECS Transactions 11(4), 157, 2007). Measured with Sr alone, in other stacks: the most negative of five caps of unknown dose (Kirsch et al., Applied Physics Letters, 2008), whose shifts were 0.25 to 0.6 V in size (Sivasubramani et al., VLSI Symposium 2007).", "limits": "There is no silicon channel, gate metal or fixed charge, and the layer was put at the interface by hand. The potentials have no explicit long-range electrostatics. PET-MAD's energies favour large dipoles more than r²SCAN's do, so it probably exaggerates differences between layers. The slab's free faces can set its gap. The melt's height is fixed by an assumed volume for each oxide, which the added thickness mostly repeats.", "note": "This is one small glass. Its step scatters from glass to glass by 0.6 to 1.2 V, depending on the layer, so only the mean of many is a prediction. A state's shares are as the DFT code divides it among the atoms, and another division would give other shares.", "zero_of_the_shifts": "The blank only adds HfO₂ to HfO₂, which should shift nothing, yet its vacuum step lies 0.26 ± 0.05 V from that of the stack with no layer, for an unknown cause. So the zero of these shifts is unsure by about that much, and those from the blank were mostly more negative than the measured ones.", "threshold_shift_of_all_cells_V": {"mean": -0.955, "standard_error": 0.077, "cells": 127, "mean_from_the_stack_with_no_layer": -0.691}, "r2SCAN": {"vacuum_step_hafnia_less_silica_eV": -0.412, "slab_gap_eV": 4.112, "highest_filled_state_shares": {"O": 0.94, "Si": 0.0, "Hf": 0.06, "Sc": 0.0, "Sr": 0.0}, "lowest_empty_state_shares": {"O": 0.61, "Si": 0.19, "Hf": 0.14, "Sc": 0.01, "Sr": 0.05}, "threshold_shift_V": -1.516, "largest_force_left_eV_per_angstrom": 0.56, "dopants": {"Sc": {"effective_coordination_number": 4.14, "oxygen_bond_angstrom": 2.021, "share_of_its_oxygens_on_Si": 0.62, "share_of_its_oxygens_on_Hf": 0.25}, "Sr": {"effective_coordination_number": 5.56, "oxygen_bond_angstrom": 2.54, "share_of_its_oxygens_on_Si": 0.58, "share_of_its_oxygens_on_Hf": 0.5}}, "Si_O_Si_bridges": 42, "oxygens_on_one_Si": 12, "O_O_bonds": 0}, "structure_from_the_learned_potentials": {"cell_angstrom": [10.5, 10.5, 29.0], "elements": "O O O O Si O O Si Si Si O O Si O O O O Si Si O O O O O Si Si O Si O O O O O Si Si Si O Si Si Si Si O O O O O O Si O O O O O O O O O O Si Si Si O O Si O O Si O O O Si O O O O O Hf O O Hf O O O O Hf O O O O O O O Hf O Hf O Hf O O Hf O O Hf Hf Hf Hf O Hf Hf O O Hf O O Hf O O O O O O Hf Hf O Hf O O O O O Hf Hf Hf O O Hf O Hf O O Hf O O O Sc Sr O Sr Sr Sr Sc O O O O O O O Sr O Sr", "tags": "10110100000110001001000101100101011111111000110110010101111011101001000121111222212212211111221112221112111221121212212121112112121222221221122211111111111111111", "positions_angstrom": [[1.958, 7.123, 10.713], [8.428, 9.501, 7.42], [1.158, 2.771, 9.637], [2.026, 5.772, 13.537], [6.46, 1.243, 5.944], [7.843, 6.962, 11.898], [7.334, 5.438, 5.661], [0.918, 10.482, 6.458], [5.293, 10.36, 8.188], [8.407, 6.592, 6.119], [3.147, 2.494, 6.027], [8.372, 9.635, 17.985], [7.715, 8.495, 11.384], [2.041, 4.934, 5.997], [6.105, 4.55, 7.91], [6.341, 0.931, 7.536], [5.167, 10.3, 9.758], [0.314, 2.493, 8.27], [7.405, 8.448, 8.116], [10.329, 7.847, 9.555], [0.814, 1.424, 7.18], [8.409, 8.034, 5.288], [5.873, 8.886, 7.727], [4.718, 5.045, 10.291], [0.693, 5.272, 6.864], [5.058, 9.954, 11.318], [5.158, 1.03, 11.871], [3.574, 0.929, 6.072], [9.287, 2.164, 8.664], [5.242, 2.632, 9.578], [3.861, 0.274, 7.548], [1.632, 9.64, 10.225], [2.281, 0.068, 5.56], [0.369, 9.388, 9.239], [2.218, 4.228, 13.261], [0.387, 3.552, 10.863], [0.799, 4.233, 19.717], [0.835, 6.535, 9.647], [9.001, 1.412, 10.051], [8.73, 6.503, 16.119], [2.176, 8.676, 11.438], [7.872, 6.982, 7.611], [10.147, 10.115, 5.509], [5.003, 0.852, 5.274], [6.274, 9.121, 11.921], [9.769, 0.003, 9.748], [0.218, 3.897, 7.529], [6.015, 2.096, 10.911], [3.721, 9.153, 11.648], [9.927, 5.966, 6.094], [1.153, 6.205, 8.092], [5.332, 5.704, 12.911], [7.592, 0.254, 5.283], [1.45, 8.737, 12.844], [3.555, 4.084, 8.037], [7.446, 1.369, 10.546], [1.164, 3.541, 12.241], [6.153, 3.445, 11.832], [9.115, 4.118, 14.556], [6.264, 4.364, 6.279], [4.926, 4.581, 11.855], [8.883, 9.308, 12.11], [0.201, 5.168, 10.395], [4.898, 4.13, 8.951], [7.525, 3.846, 14.765], [6.743, 2.852, 5.829], [3.355, 4.049, 6.412], [9.647, 2.468, 11.166], [0.94, 9.397, 7.662], [4.732, 4.597, 5.723], [8.635, 9.6, 5.811], [7.56, 8.543, 9.731], [4.58, 9.528, 21.911], [3.451, 2.503, 18.218], [0.671, 0.836, 19.651], [6.226, 3.967, 19.056], [9.853, 0.74, 17.99], [7.349, 0.781, 23.671], [2.051, 9.526, 21.705], [0.809, 2.528, 23.293], [7.348, 7.784, 23.682], [8.485, 4.284, 20.091], [7.348, 4.277, 23.677], [4.905, 4.282, 23.719], [4.416, 0.637, 18.385], [4.905, 7.776, 23.722], [4.584, 2.53, 21.906], [8.206, 7.765, 19.954], [6.057, 1.017, 19.558], [5.308, 1.041, 16.691], [3.32, 4.335, 20.044], [0.562, 7.866, 20.008], [6.054, 2.529, 23.3], [9.827, 9.527, 21.914], [4.432, 4.34, 18.243], [3.161, 5.909, 17.826], [7.506, 2.532, 19.586], [4.906, 0.78, 23.722], [7.3, 6.037, 21.722], [6.052, 9.528, 23.303], [0.529, 6.396, 17.982], [3.147, 7.783, 19.964], [1.072, 2.091, 15.706], [0.803, 6.029, 23.296], [1.822, 2.588, 19.546], [1.766, 9.545, 19.632], [0.469, 9.459, 17.975], [3.465, 7.778, 22.19], [6.048, 6.029, 23.303], [8.197, 2.107, 17.714], [6.996, 1.024, 14.794], [8.712, 7.78, 22.204], [5.111, 3.894, 16.377], [7.298, 9.53, 21.718], [7.318, 5.857, 19.501], [4.582, 6.03, 21.903], [10.161, 4.282, 23.724], [9.576, 5.163, 15.732], [2.102, 7.782, 23.669], [8.583, 0.771, 20.042], [9.828, 6.032, 21.91], [1.703, 5.986, 19.523], [7.222, 9.729, 19.611], [3.197, 0.695, 20.106], [3.468, 4.28, 22.188], [3.076, 9.583, 18.003], [2.378, 0.744, 15.228], [2.055, 2.531, 21.705], [5.531, 6.352, 18.835], [2.102, 4.275, 23.662], [4.222, 7.748, 18.126], [3.47, 0.779, 22.188], [8.716, 4.28, 22.202], [10.162, 0.78, 23.722], [9.831, 2.532, 21.91], [0.807, 9.526, 23.295], [10.201, 0.555, 15.951], [8.719, 0.78, 22.2], [2.102, 0.776, 23.659], [8.213, 6.384, 17.704], [9.8, 7.845, 18.374], [2.052, 6.035, 21.709], [10.159, 7.777, 23.726], [7.304, 2.534, 21.716], [6.801, 2.44, 16.159], [4.331, 1.79, 14.437], [9.148, 4.944, 13.163], [4.021, 5.822, 15.146], [1.451, 9.117, 15.693], [8.977, 0.744, 13.592], [7.287, 5.756, 13.359], [5.643, 9.211, 18.499], [9.658, 7.83, 16.141], [3.656, 3.804, 12.505], [4.483, 7.902, 16.181], [2.356, 3.422, 14.667], [10.044, 2.812, 14.534], [0.769, 2.309, 17.641], [6.605, 9.338, 16.035], [7.501, 6.79, 15.074], [10.352, 6.974, 12.683]]}, "structure_after_r2SCAN": {"cell_angstrom": [10.5, 10.5, 29.0], "elements": "O O O O Si O O Si Si Si O O Si O O O O Si Si O O O O O Si Si O Si O O O O O Si Si Si O Si Si Si Si O O O O O O Si O O O O O O O O O O Si Si Si O O Si O O Si O O O Si O O O O O Hf O O Hf O O O O Hf O O O O O O O Hf O Hf O Hf O O Hf O O Hf Hf Hf Hf O Hf Hf O O Hf O O Hf O O O O O O Hf Hf O Hf O O O O O Hf Hf Hf O O Hf O Hf O O Hf O O O Sc Sr O Sr Sr Sr Sc O O O O O O O Sr O Sr", "tags": "10110100000110001001000101100101011111111000110110010101111011101001000121111222212212211111221112221112111221121212212121112112121222221221122211111111111111111", "positions_angstrom": [[2.086, 7.126, 10.603], [8.428, 9.501, 7.42], [1.088, 2.798, 9.649], [2.208, 5.698, 13.161], [6.46, 1.243, 5.944], [7.785, 6.618, 11.643], [7.334, 5.438, 5.661], [0.918, 10.482, 6.458], [5.293, 10.36, 8.188], [8.407, 6.592, 6.119], [3.147, 2.494, 6.027], [9.176, 9.26, 17.481], [7.765, 8.2, 11.318], [2.041, 4.934, 5.997], [6.105, 4.55, 7.91], [6.341, 0.931, 7.536], [5.215, 10.291, 9.758], [0.314, 2.493, 8.27], [7.405, 8.448, 8.116], [10.386, 7.839, 9.557], [0.814, 1.424, 7.18], [8.409, 8.034, 5.288], [5.873, 8.886, 7.727], [4.842, 5.129, 10.223], [0.693, 5.272, 6.864], [5.206, 9.891, 11.317], [5.339, 0.975, 11.869], [3.574, 0.929, 6.072], [9.287, 2.164, 8.664], [5.215, 2.632, 9.588], [3.861, 0.274, 7.548], [1.695, 9.648, 10.214], [2.281, 0.068, 5.56], [0.416, 9.364, 9.246], [2.422, 4.142, 12.998], [0.307, 3.564, 10.937], [1.556, 3.871, 19.282], [0.878, 6.522, 9.65], [9.022, 1.37, 10.016], [9.4, 6.089, 15.636], [2.311, 8.625, 11.343], [7.872, 6.982, 7.611], [10.147, 10.115, 5.509], [5.003, 0.852, 5.274], [6.403, 8.996, 11.892], [9.803, -0.046, 9.782], [0.218, 3.897, 7.529], [6.088, 2.057, 10.846], [3.85, 9.085, 11.606], [9.927, 5.966, 6.094], [1.153, 6.205, 8.092], [5.532, 5.58, 12.886], [7.592, 0.254, 5.283], [1.572, 8.714, 12.755], [3.555, 4.084, 8.037], [7.456, 1.303, 10.399], [1.362, 3.351, 12.1], [6.335, 3.446, 11.709], [9.567, 3.659, 14.011], [6.264, 4.364, 6.279], [5.08, 4.584, 11.741], [9.032, 8.814, 12.059], [0.27, 5.186, 10.401], [4.898, 4.13, 8.951], [7.987, 3.345, 14.283], [6.743, 2.852, 5.829], [3.355, 4.049, 6.412], [9.68, 2.318, 11.177], [0.94, 9.397, 7.662], [4.732, 4.597, 5.723], [8.635, 9.6, 5.811], [7.592, 8.486, 9.707], [5.362, 9.191, 21.392], [4.257, 2.194, 17.679], [1.482, 0.463, 19.202], [7.043, 3.625, 18.366], [10.657, 0.341, 17.595], [8.131, 0.445, 23.152], [2.833, 9.189, 21.186], [1.591, 2.191, 22.774], [8.13, 7.447, 23.163], [9.227, 3.953, 19.575], [8.13, 3.94, 23.158], [5.687, 3.945, 23.2], [5.224, 0.368, 17.849], [5.687, 7.439, 23.203], [5.366, 2.193, 21.387], [8.988, 7.408, 19.432], [6.861, 0.684, 19.01], [6.157, 0.807, 16.12], [4.07, 3.991, 19.524], [1.34, 7.497, 19.476], [6.836, 2.192, 22.78], [10.609, 9.191, 21.395], [5.187, 4.111, 17.73], [3.83, 5.697, 17.453], [8.277, 2.208, 19.049], [5.689, 0.444, 23.203], [8.082, 5.7, 21.202], [6.834, 9.191, 22.784], [1.176, 5.931, 17.494], [3.951, 7.525, 19.486], [1.628, 1.883, 15.33], [1.585, 5.692, 22.776], [2.629, 2.262, 19.054], [2.57, 9.208, 19.136], [1.279, 9.059, 17.481], [4.248, 7.441, 21.671], [6.83, 5.692, 22.784], [9.076, 1.723, 17.251], [8.19, 0.246, 14.428], [9.495, 7.443, 21.685], [5.398, 3.995, 15.824], [8.08, 9.193, 21.198], [8.06, 5.508, 19.003], [5.364, 5.694, 21.384], [10.943, 3.945, 23.205], [10.126, 4.717, 15.142], [2.884, 7.445, 23.15], [9.368, 0.424, 19.524], [10.611, 5.695, 21.39], [2.413, 5.629, 19.044], [8.014, 9.381, 19.082], [4.027, 0.375, 19.578], [4.25, 3.943, 21.668], [3.863, 9.338, 17.498], [3.084, 0.737, 14.78], [2.837, 2.194, 21.186], [6.267, 6.016, 18.339], [2.884, 3.938, 23.143], [4.977, 7.477, 17.682], [4.252, 0.442, 21.669], [9.498, 3.944, 21.683], [10.944, 0.443, 23.203], [10.613, 2.195, 21.391], [1.589, 9.189, 22.776], [11.033, 0.198, 15.569], [9.501, 0.443, 21.68], [2.884, 0.44, 23.14], [8.909, 6.032, 17.197], [10.573, 7.473, 17.858], [2.834, 5.698, 21.19], [10.942, 7.44, 23.207], [8.086, 2.197, 21.197], [7.894, 1.669, 15.582], [4.913, 2.092, 14.31], [9.526, 4.48, 12.59], [3.99, 5.716, 14.941], [2.431, 9.03, 15.273], [10.087, 0.122, 13.125], [7.531, 5.252, 13.029], [6.442, 8.888, 17.953], [10.386, 7.371, 15.551], [3.836, 3.701, 12.239], [5.014, 7.695, 15.718], [2.65, 3.466, 14.454], [10.474, 2.355, 14.142], [1.491, 2.012, 17.261], [7.288, 8.779, 15.38], [8.18, 6.381, 14.577], [10.506, 6.858, 12.85]]}, "run_times": ["melt and quench of 2 cells with the learned potential PET-MAD, 64 runs (161 atoms): 1,983 to 5,101 s each on 4 vCPUs (AMD EPYC, Intel Xeon).", "r²SCAN relaxation, 127 runs (161 atoms): 94 to 748 s each on 16 vCPUs (AMD EPYC, Intel Xeon).", "HSE06 single point, 4 runs (161 atoms): 388 to 964 s each on 16 vCPUs (AMD EPYC, Intel Xeon)."]}